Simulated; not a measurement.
{"formula": "LaGeTe3", "space_group": "P2_1/c", "property": "refractive index and optical absorption", "method": {"name": "r²SCAN+rVV10 by independent particles, moved to HSE06's gap, without excitons, local fields, phonons or spin–orbit coupling", "program": "dft", "known_error": "In our tests on 54 crystals with direct gaps over 1.2 eV, it missed the refractive index measured below the gap by 3% on average, while Abbe numbers were about a quarter too high, and absorption near the edge was often only half the measured."}, "notes": ["If p, d or f levels of Te form a band edge, spin–orbit coupling mixes them, which can brighten a weak or forbidden transition, though not one that parity forbids, and can shrink the spread between polarisations. r²SCAN+rVV10 misplaces the f levels of La, so the transitions from or to them are unreliable.", "The onsets share the error of HSE06's gap. In our tests on 150 semiconductors to which it gave 1 to 4 eV, HSE06 missed the measured gap by 0.3 eV on average, and was up to about 1 eV too narrow in ionic ones.", "The remaining notes are on the crystal's structure and ground state.", "Without spin–orbit coupling, a narrow gap in r²SCAN+rVV10 of a compound of Sb, Te, Hg or Tl can be too wide as well as too narrow.", "With spin–orbit coupling a gap in r²SCAN+rVV10 is usually too narrow, so it needn't be nearer the real one than the gap without."], "caution": "Some of these results are doubtful; see the notes after them.", "structure": {"cell": {"a": 7.444, "b": 8.519, "c": 12.468, "beta": 124.4}, "sites": [["La", "4e", 0.2093, 0.1235, 0.2504], ["Ge", "4e", 0.1408, 0.5952, 0.066], ["Te", "4e", 0.0923, 0.1784, 0.9385], ["Te", "4e", 0.2912, 0.6927, 0.9358], ["Te", "4e", 0.4258, 0.033, 0.7839]], "relaxed_in": "r²SCAN+rVV10", "starting_structure": "a calculated one from the Alexandria database"}, "values": {"refractive_index_at_long_wavelengths": 3.2, "electronic_permittivity": 10.2, "refractive_index_at_589_nm": 4.18, "refractive_index_at_589_nm_by_polarisation": {"at 22° from c": 4.02, "along b": 4.06, "at 57° from a": 4.46}, "birefringence_at_long_wavelengths": 0.108, "birefringence_at_589_nm": 0.443, "abbe_number": null, "onset_of_direct_absorption_at_1_per_μm_eV": 1.74, "onset_above_band_gap_eV": 0.33, "onset_of_direct_absorption_at_10_per_μm_eV": 2.1, "direct_absorption_at_589_nm_per_μm": 11, "efficiency_of_an_ideal_solar_cell_0.5_μm_thick_by_direct_absorption_percent": 21.0}, "ground_state": {"method": "r²SCAN+rVV10", "program": "dft", "energy_above_hull_meV_per_atom": 39, "magnetic_order": "none"}, "notes_on_the_results": {"notes": ["Every transition is moved up by 0.40 eV, which makes the least direct gap 1.70 eV, as in HSE06. The band gap in HSE06 is 1.41 eV, and without phonons nothing is absorbed between the two.", "The transition across r²SCAN+rVV10's least direct gap, at Γ, is forbidden or nearly so: its Kane energy 2|p|²/m is under 0.01 eV. The first transition at that point whose mean Kane energy is 1 eV or more lies 0.85 eV higher.", "Some polarisation reaches 1 per μm at 1.70 eV, and at 1.97 eV all of them do, a spread of 0.26 eV. The first polarisation lies along b and the last at 20° from c, 90° apart.", "Up to 9 eV, the mean ε₂, smoothed by 0.1 eV, has peaks of 13 at 3.1 eV and 14 at 4.6 eV.", "Light of 589 nm lies above the direct gap, so the index there is the real part of a complex one, which we haven't tested and which can change fast with the wavelength. The mean index rises by 0.0328 from 656 to 486 nm, for an Abbe number of 97.1, which doesn't count, since the crystal absorbs at or near those wavelengths.", "Sunlight (AM1.5G) offers 32.3 mA/cm² above the band gap of 1.41 eV, of which a film 500 nm thick on a mirror, with no reflection at its front, absorbs 20.6 by direct transitions. With only the radiative loss of a perfect absorber with that gap, a film's efficiency would be 21.0%.", "Spin–orbit coupling, which is left out, narrows the least direct gap by 0.22 eV, and may move the onsets by as much.", "The remaining notes are on the crystal's structure and ground state.", "The ground state's band edges weren't searched for again with spin–orbit coupling, so its gap with that may be too wide."]}, "run_times": {"this_property": ["HSE06 single point with band energies (20 atoms, 24 k-points, bands at 5 k-points): 97 s on 32 vCPUs (AMD EPYC).", "r²SCAN+rVV10 single point with independent-particle optics (20 atoms, 36 k-points, 307 bands, k·p interpolation between the k-points): 37 s on 16 vCPUs (AMD EPYC).", "r²SCAN+rVV10 single point with independent-particle optics (20 atoms, 36 k-points, 1 k-point for the optics, 81 empty bands): 19 s on 16 vCPUs (AMD EPYC).", "Together these used 67 vCPU-minutes."]}}